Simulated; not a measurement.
{"formula": "ZnNiSnO(PO4)2", "space_group": "Pnma", "property": "orbital make-up of the electronic states", "method": {"name": "r²SCAN+U (U = 2.4 eV on Ni), with Löwdin's projections of the states", "program": "our DFT code", "known_error": "In our tests on eleven compounds of Cr to Ni, VASP's U, which acts on other orbitals than our DFT code's, gave the d states 1 to 9 points more of the valence edge, in one made the lowest empty state another band's, and moved the d states' centre up by up to 0.4 eV and the anion's p down by up to 0.6 in the five where those were compared, while another choice of orbitals often changes a share by 10 to 60% of itself."}, "notes": ["Our DFT code projects the states on free atoms' orbitals, made orthogonal by Löwdin's method, and our own script averages over energy, so counts and shares are approximate.", "A shell's centre is the mean energy of the middle 80% of its filled states, over all its element's atoms, and its marks are the means around their 10% and 90% points. Its count includes its share of the bonds, so a formally empty shell has one too.", "What a shell has below the lowest energy that is counted, as in the 2s bands of N, O and F, is left out, so its count can be short.", "In our tests against measurement (in arXiv:1505.05245 and arXiv:2007.11150), r²SCAN put the d states of Zn and Cd 1.6 to 3.2 eV too high.", "Energies are from the valence-band top, and states are counted down to −12 eV, or −17 for Zn 3d and Sn 5s. A shell may have gaps between its marks, so its centre is a mean and needn't be a level. Weight in a distant band can pull a mark far out, and the centre too.", "The U lowers the filled states of the shell that it acts on and raises the empty ones, so these figures depend on its size.", "The shares of the highest filled and the lowest empty state are means over any states that are degenerate with them. Those within 0.3 eV can differ, since a flatter band nearby can outweigh that state.", "These states are calculated without spin–orbit coupling, which would split Sn 5p.", "The remaining notes are on the crystal's structure and ground state.", "In our tests on oxides of divalent Mn or Ni, the gap in r²SCAN with a U was mostly too narrow, by up to 1.8 eV.", "r²SCAN+U can choose the wrong magnetic order, or give one to a crystal that really has none."], "caution": "Some of these results are doubtful; see the notes after them.", "values": {"filled_shells": {"Zn 3d": {"electrons_per_atom": 10.0, "centre_eV": -5.17, "lower_mark_eV": -6.2, "upper_mark_eV": -3.7}, "Ni 3d": {"electrons_per_atom": 8.2, "centre_eV": -2.43, "lower_mark_eV": -5.1, "upper_mark_eV": -0.9}, "Sn 5s": {"electrons_per_atom": 0.6, "centre_eV": -8.11, "lower_mark_eV": -10.1, "upper_mark_eV": -3.9}, "Sn 5p": {"electrons_per_atom": 0.9, "centre_eV": -5.72, "lower_mark_eV": -8.7, "upper_mark_eV": -2.7}, "P 3p": {"electrons_per_atom": 1.0, "centre_eV": -5.8, "lower_mark_eV": -7.3, "upper_mark_eV": -3.2}, "O 2p": {"electrons_per_atom": 5.1, "centre_eV": -3.48, "lower_mark_eV": -7.3, "upper_mark_eV": -1.1}}, "shares_within_0.3_eV_of_the_valence_band_top_percent": {"O 2p": 69, "Ni 3d": 27, "Sn 5p": 1, "P 3p": 1, "the rest": 3}, "shares_within_0.3_eV_of_the_conduction_band_bottom_percent": {"Sn 5s": 17, "O 2p": 7, "Sn 5p": 1, "P 3p": 1, "Ni 3d": 1, "the rest": 73}, "shares_of_the_highest_filled_state_percent": {"O 2p": 70, "Ni 3d": 26, "P 3p": 1, "the rest": 2}, "shares_of_the_lowest_empty_state_percent": {"Sn 5s": 17, "O 2p": 5, "P 3p": 1, "Sn 5p": 1, "the rest": 76}, "other_spins_edge_below_the_valence_band_top_eV": 0.56, "other_spins_edge_above_the_conduction_band_bottom_eV": 0.02, "top_and_bottom_have_opposite_spins": false}, "structure": {"cell": {"a": 14.498, "b": 6.316, "c": 7.518}, "sites": [["Zn", "4c", 0.1787, 0.25, 0.0331], ["Ni", "4a", 0, 0, 0], ["Sn", "4c", 0.1184, 0.25, 0.6376], ["P", "4c", 0.3083, 0.25, 0.6263], ["P", "4c", 0.4295, 0.25, 0.1457], ["O", "4c", 0.0006, 0.25, 0.5034], ["O", "4c", 0.0632, 0.25, 0.8789], ["O", "4c", 0.2342, 0.25, 0.4767], ["O", "4c", 0.2482, 0.25, 0.7987], ["O", "4c", 0.4766, 0.25, 0.3272], ["O", "8d", 0.1335, 0.5452, 0.1151], ["O", "8d", 0.1363, 0.5628, 0.6244]], "relaxed_in": "r²SCAN+U (U = 2.4 eV on Ni)", "starting_structure": "a calculated one from the Materials Project"}, "ground_state": {"method": "r²SCAN+U", "program": "our DFT code", "energy_above_hull_meV_per_atom": 68, "magnetic_order": "ferromagnetic", "kind_of_order_is_decided_in_this_method": false}, "notes_on_the_results": {"notes": ["The rest of the states lies in shells that aren't named, such as most elements' outer s, or in no orbital, as between the atoms. At the conduction-band bottom it is so large that the named shells are a poor description. Most metals' empty p shells aren't projected on, so their neighbours' counts and shares take in part of that weight.", "The remaining notes are on the crystal's structure and ground state.", "The magnetic order is undecided, since the lowest states are too close to rank with confidence."]}, "run_times": {"this_property": ["Our DFT code, r²SCAN+U single point with density of states (56 atoms, 48 k-points, 288-point k-mesh for the density of states, spin-polarised): 7.3 min on 16 vCPUs (Intel Xeon)."]}}